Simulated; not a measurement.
{"formula": "ZrSi2O6", "space_group": "C2/c", "property": "electronic permittivity and Born charges", "method": {"name": "HSE06 perturbation theory, with the ions held, on the structure from r²SCAN", "program": "dft", "known_error": "In our tests of HSE06 on 19 crystals without moments, the electronic permittivity was typically 2% from the measured one, and at worst 35% too low."}, "notes": ["The indices and the reflectance, at normal incidence, hold well below the gap and above the vibrations, and the polarisability is by Clausius and Mossotti's relation. A single permittivity is a mean over directions, and the single index and the reflectance follow from the mean electronic permittivity. The principal indices are listed lowest first, and the birefringence is their spread.", "Tensors have x along a and y in the plane of a and b, and a Born tensor is that of the atom at its site's listed position, with a row for each direction of the field. An element's sites are numbered in the structure's order.", "The structure's stability wasn't tested in HSE06.", "The remaining notes are on the crystal's structure and ground state.", "The gap in r²SCAN is typically 20 to 30% too narrow, by our tests."], "structure": {"cell": {"a": 9.901, "b": 9.202, "c": 5.373, "beta": 109.2}, "sites": [["Zr", "4e", 0, 0.1175, 0.25], ["Si", "8f", 0.2011, 0.4208, 0.2432], ["O", "8f", 0.1228, 0.0643, 0.6418], ["O", "8f", 0.1447, 0.2553, 0.2124], ["O", "8f", 0.1442, 0.4998, 0.9595]], "relaxed_in": "r²SCAN", "starting_structure": "a calculated one from the Alexandria database"}, "values": {"electronic_permittivity": 2.88, "refractive_index": 1.7, "principal_refractive_indices": [1.663, 1.709, 1.716], "birefringence": 0.052, "reflectance_below_the_gap": 0.067, "electronic_polarisability_Å3_per_formula_unit": 10.6, "electronic_permittivity_tensor": [[2.93, 0, 0.05], [0, 2.92, 0], [0.05, 0, 2.79]], "born_charges_e": [{"site": "Zr", "mean": 4.77, "tensor": [[5.1, 0, 0.16], [0, 4.9, 0], [-0.01, 0, 4.31]]}, {"site": "Si", "mean": 3.62, "tensor": [[3.56, 0.92, 0.05], [0.37, 3.67, 0.06], [0.17, 0.12, 3.63]]}, {"site": "O1", "mean": -2.12, "tensor": [[-2.36, -0.55, -0.47], [-0.5, -1.66, 0.5], [-0.36, 0.47, -2.34]]}, {"site": "O2", "mean": -2.08, "tensor": [[-2.25, -1.38, 0.01], [-1.31, -2.86, -0.01], [-0.04, -0.13, -1.12]]}, {"site": "O3", "mean": -1.81, "tensor": [[-1.49, -0.26, 0.33], [-0.25, -1.6, 0.79], [0.24, 0.73, -2.33]]}]}, "ground_state": {"method": "r²SCAN", "program": "dft", "energy_above_hull_meV_per_atom": 58, "magnetic_order": "none"}, "run_times": {"this_property": ["HSE06 single point (18 atoms, 12 k-points): 14 s on 16 vCPUs (AMD EPYC).", "HSE06 DFPT permittivity and Born charges with their ground state (18 atoms, 12 k-points): 3.9 min on 16 vCPUs (AMD EPYC).", "Together these used 66 vCPU-minutes."]}}